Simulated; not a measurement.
{"formula": "Zr2Pd2CuAuIn2", "space_group": "P-4m2", "property": "orbital make-up of the electronic states", "method": {"name": "r²SCAN, with Löwdin's projections of the states", "program": "our DFT code", "known_error": "In our tests on 61 crystals, our DFT code and VASP agreed within 0.05 eV on a centre and 1 point on a share nine times in ten, but another choice of orbitals often changes a share by 10 to 60% of itself, and typically moves a centre by 0.1 eV, or by 0.3 for an early metal's d and 0.7 for a metal's p."}, "notes": ["Our DFT code projects the states on free atoms' orbitals, made orthogonal by Löwdin's method, and our own script averages over energy, so counts and shares are approximate.", "A shell's centre is the mean energy of the middle 80% of its filled states, over all its element's atoms, and its marks are the means around their 10% and 90% points. Its count includes its share of the bonds, so a formally empty shell has one too.", "Energies are from the Fermi level, and states are counted down to −12 eV, or −17 for Zr 4d, In 5s and In 5p. A shell may have gaps between its marks, so its centre is a mean and needn't be a level. Weight in a distant band can pull a mark far out, and the centre too.", "Densities of states are of both spins, and are converged to about 5%, except beside narrow peaks and in dips. Those at the Fermi level are averaged over about 0.1 eV, so beside a steep edge they take in its tail.", "The rest of the states lies in shells that aren't named, such as most elements' outer s, or in no orbital, as between the atoms. Most metals' empty p shells aren't projected on, so their neighbours' counts and shares take in part of that weight.", "These states are calculated without spin–orbit coupling, which would split Au 5d and In 5p."], "structure": {"cell": {"a": 4.619, "c": 6.699}, "sites": [["Zr", "2g", 0, 0.5, 0.2445], ["Pd", "1a", 0, 0, 0], ["Pd", "1c", 0.5, 0.5, 0.5], ["Cu", "1b", 0.5, 0.5, 0], ["Au", "1d", 0, 0, 0.5], ["In", "2g", 0, 0.5, 0.761]], "relaxed_in": "r²SCAN", "starting_structure": "a calculated one from the Open Quantum Materials Database"}, "values": {"filled_shells": {"Zr 4d": {"electrons_per_atom": 3.1, "centre_eV": -2.5, "lower_mark_eV": -5.9, "upper_mark_eV": -0.3}, "Pd 4d": {"electrons_per_atom": 9.3, "centre_eV": -3.38, "lower_mark_eV": -4.7, "upper_mark_eV": -2.0}, "Cu 3d": {"electrons_per_atom": 9.7, "centre_eV": -3.25, "lower_mark_eV": -4.0, "upper_mark_eV": -2.4}, "Au 5d": {"electrons_per_atom": 9.5, "centre_eV": -5.33, "lower_mark_eV": -6.1, "upper_mark_eV": -3.5}, "In 5s": {"electrons_per_atom": 1.2, "centre_eV": -6.46, "lower_mark_eV": -8.3, "upper_mark_eV": -2.1}, "In 5p": {"electrons_per_atom": 2.6, "centre_eV": -3.1, "lower_mark_eV": -6.0, "upper_mark_eV": -0.6}}, "states_at_the_fermi_level_per_eV_per_atom": 0.39, "mean_states_per_eV_per_atom_in_ranges_from_the_fermi_level": {"−1.5 to 0 eV": 0.57, "−0.3 to 0 eV": 0.52, "0 to 0.3 eV": 0.31, "0 to 1.5 eV": 0.38}, "shares_at_the_fermi_level_percent": {"Zr 4d": 52, "In 5p": 18, "Pd 4d": 12, "Au 5d": 4, "Cu 3d": 3, "In 5s": 1, "the rest": 9}, "states_at_the_fermi_level_per_eV_per_atom_of_its_element": {"Zr 4d": 0.81, "Pd 4d": 0.19, "Cu 3d": 0.099, "Au 5d": 0.13, "In 5s": 0.018, "In 5p": 0.29}}, "ground_state": {"method": "r²SCAN", "program": "our DFT code", "energy_above_hull_meV_per_atom": 32, "magnetic_order": "none"}, "notes_on_the_results": {"notes": ["Within 1.5 eV of the Fermi level the density of states, per eV and atom and averaged over about 0.1 eV, is highest (0.90) at the upper end of that range. Within 1.5 eV of the Fermi level it is lowest (0.23) at +0.40 eV."]}, "run_times": {"this_property": ["Our DFT code, r²SCAN single point with density of states (8 atoms, 384 k-points, 1,960-point k-mesh for the density of states): 36 s on 16 vCPUs (AMD EPYC)."]}}